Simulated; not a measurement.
{"formula": "PtO2", "space_group": "Pnnm", "property": "Seebeck coefficient against doping and temperature", "of": {"carriers": "holes"}, "method": {"name": "Boltzmann equation at a constant relaxation time, on r²SCAN's bands with spin–orbit coupling", "program": "The DFT code and BoltzTraP2 26.3.1", "known_error": "In our tests on 18 doped crystals with gaps under 1 eV in r²SCAN, it missed 76 measured coefficients by 24 μV/K in the median, and nine in ten by under 100."}, "notes": ["BoltzTraP2 interpolated the bands from 495 k-points that symmetry leaves distinct, and misses further points near the edges by about 1 meV.", "Each mass is that of one parabolic band with as many holes and the same conductivity or Seebeck coefficient. Those are of the holes alone, and count the undoped crystal's own among them.", "The values without an axis are for grains of all orientations side by side.", "While one sign of carrier conducts, the coefficient depends on how the relaxation time changes with energy, and not on its length. The second set of values has scattering in proportion to the density of states, which in doped crystals missed measurements by more, nearly always falling short, and sometimes had the wrong sign.", "Doping only moves the Fermi level in the static crystal's bands, which is crude at 10²¹ per cm³. Phonon drag and polarons are left out, and whether the crystal can be so doped or so heated isn't calculated.", "The remaining notes are on the crystal's structure and ground state.", "The measured crystal that matches it was made under high pressure, and may be only metastable at normal pressure."], "caution": "Some of these results are doubtful; see the notes after them.", "values": {"net_doping_per_cm3": [1e+18, 1e+19, 1e+20, 1e+21], "seebeck_coefficient_microvolt_per_K": {"300 K": [716, 518, 324, 153], "600 K": [638, 613, 418, 226], "900 K": [-75, 168, 443, 265]}, "seebeck_coefficient_with_scattering_by_density_of_states_microvolt_per_K": {"300 K": [627, 429, 237, 80], "600 K": [538, 544, 350, 168], "900 K": [-209, 21, 388, 222]}, "seebeck_coefficient_by_axis_microvolt_per_K": {"a": {"300 K": [744, 546, 351, 177], "600 K": [657, 638, 443, 249], "900 K": [-22, 219, 466, 285]}, "b": {"300 K": [693, 495, 300, 128], "600 K": [663, 587, 391, 200], "900 K": [-5, 222, 422, 240]}, "c": {"300 K": [749, 551, 355, 176], "600 K": [551, 628, 434, 238], "900 K": [-238, 7, 441, 272]}}, "conductivity_over_relaxation_time_1e18_per_ohm_m_s": {"300 K": [0.019, 0.19, 1.9, 16], "600 K": [0.017, 0.14, 1.4, 13], "900 K": [0.25, 0.27, 1.1, 10]}, "conductivity_over_relaxation_time_by_axis_1e18_per_ohm_m_s": {"a": {"300 K": [0.016, 0.16, 1.6, 16], "600 K": [0.018, 0.15, 1.5, 14], "900 K": [0.29, 0.31, 1.3, 13]}, "b": {"300 K": [0.032, 0.32, 3.1, 24], "600 K": [0.022, 0.19, 1.8, 16], "900 K": [0.27, 0.3, 1.3, 12]}, "c": {"300 K": [0.0087, 0.087, 0.88, 8.8], "600 K": [0.01, 0.077, 0.77, 7.5], "900 K": [0.21, 0.2, 0.68, 6.4]}}, "undoped_seebeck_coefficient_microvolt_per_K": {"600 K": 7, "900 K": -103}, "undoped_seebeck_coefficient_with_scattering_by_density_of_states_microvolt_per_K": {"600 K": -120, "900 K": -234}, "undoped_seebeck_coefficient_by_axis_microvolt_per_K": {"a": {"600 K": 9, "900 K": -51}, "b": {"600 K": 164, "900 K": -33}, "c": {"600 K": -232, "900 K": -263}}, "undoped_conductivity_over_relaxation_time_1e18_per_ohm_m_s": {"600 K": 0.0097, "900 K": 0.26}, "undoped_conductivity_over_relaxation_time_by_axis_1e18_per_ohm_m_s": {"a": {"600 K": 0.011, "900 K": 0.29}, "b": {"600 K": 0.011, "900 K": 0.27}, "c": {"600 K": 0.0074, "900 K": 0.21}}, "undoped_carriers_of_each_sign_per_cm3": {"600 K": 3.6e+17, "900 K": 9.9e+18}, "fermi_level_below_the_valence_band_top_eV": {"300 K": [-0.15, -0.09, -0.03, 0.05], "600 K": [-0.36, -0.25, -0.13, 0.0], "900 K": [-0.42, -0.39, -0.25, -0.06]}, "conductivity_mass_in_electron_masses": {"300 K": [1.5, 1.5, 1.5, 1.7], "600 K": [2.1, 2.1, 2.1, 2.2], "900 K": [2.6, 2.6, 2.6, 2.7]}, "seebeck_mass_in_electron_masses": {"300 K": [5.6, 5.6, 5.7, 6.3], "600 K": [6.0, 6.0, 6.0, 6.0], "900 K": [5.6, 5.6, 5.6, 5.5]}, "highest_power_factor_over_relaxation_time_1e10_W_per_m_K2_s": {"300 K": 38, "600 K": 65, "900 K": 73}, "doping_at_that_power_factor_per_cm3": {"300 K": 1e+21, "600 K": 1e+21, "900 K": 1e+21}, "seebeck_coefficient_at_that_power_factor_microvolt_per_K": {"300 K": 153, "600 K": 226, "900 K": 265}, "gap_of_these_bands_eV": 0.82}, "structure": {"cell": {"a": 4.53, "b": 4.51, "c": 3.147}, "sites": [["Pt", "2a", 0, 0, 0], ["O", "4g", 0.2621, 0.3578, 0]], "relaxed_in": "r²SCAN", "starting_structure": "a measured one from the Crystallography Open Database"}, "ground_state": {"method": "r²SCAN", "program": "dft", "energy_above_hull_meV_per_atom": 0, "magnetic_order": "none"}, "notes_on_the_results": {"notes": ["The undoped crystal's own electrons and holes change the coefficient by 10 μV/K or more up to 10¹⁸ per cm³ at 600 K and up to 10²⁰ at 900 K, and the second set's often at heavier doping and lower temperature too. Those values, of which some even have their sign reversed, hang on the gap, and on giving electrons and holes the same relaxation time. r²SCAN usually makes a gap too narrow. HSE06 gives these bands a gap of 2.04 eV.", "The bands have a gap of 0.82 eV, against a gap of 0.83 eV without spin–orbit coupling.", "Within 0.3 eV of their top, the valence bands have maxima at a point near k = (0, 0.25, 0) (2 valleys), at a point near k = (0, 0.17, 0.5) (2 valleys, 0.01 eV lower), at a point near k = (0.27, 0, 0) (2 valleys, 0.06 eV lower) and at the zone-boundary point k = (0.5, 0.5, 0) (one valley, 0.29 eV lower). Here k is in the reciprocal axes of the conventional cell. Valleys with a barrier of under 15 meV between them count as one.", "The undoped values hang on the gap, and the coefficient above all on the assumption that electrons and holes have the same relaxation time. At 600 K the two sets disagree even in its sign, so the bands alone don't settle it. At 300 K the gap is too wide for the sums to give them.", "The highest power factor is sought among the dopings of 10¹⁷ to 10²¹ per cm³ that give the coefficient the carriers' own sign, and leave the Fermi level within 0.5 eV of the gap. At 300, 600 and 900 K it is still rising at one of those limits.", "The remaining notes are on the crystal's structure and ground state.", "In our tests on compounds of Rh, Ir, Pd, Pt or Au with oxygen or a halogen, so narrow a gap in r²SCAN was typically 45 to 65% narrower than HSE06's, which may itself be too wide."]}, "run_times": {"this_property": ["r²SCAN+SOC single point with band energies, 3 runs (6 atoms, 280 k-points): from 8 s (bands at 112 k-points) to 14 s (bands at 298 k-points) on 16 vCPUs (AMD EPYC), summing to 32 s.", "BoltzTraP2, band interpolation and Boltzmann transport (6 atoms, 5 bands, 495 irreducible k-points): 7 s on 4 vCPUs (AMD EPYC).", "BoltzTraP2, band interpolation and search for valleys (6 atoms, 5 bands, 495 irreducible k-points): 5 s on 4 vCPUs (AMD EPYC).", "Together these used 9.3 vCPU-minutes."]}}